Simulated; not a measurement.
{"formula": "Mg5Au2", "space_group": "Ibam", "property": "plasma frequency and Fermi velocity", "method": {"name": "r²SCAN", "program": "The DFT code and BoltzTraP2 26.3.1", "known_error": "In our tests on 28 metals, its plasma frequencies missed the measured ones by 13% in the median and were mostly too high, most of all in the magnets Fe and FeSn, at 1.7 and 2.6 times the measured."}, "notes": ["BoltzTraP2 interpolated the bands from 6581 irreducible k-points. The sums over the Fermi surface are at 300 K, without spin–orbit coupling. The plasma frequency is Drude's, unscreened. All electrons are taken to have one mean free path λ, which isn't calculated. Correlations that make electrons heavier are left out."], "values": {"plasma_frequency_eV": 6.46, "rms_fermi_velocity_1e5_m_per_s": 9.32, "resistivity_times_mean_free_path_1e-16_ohm_m2": 11.7, "lowest_plasma_frequency_eV": 6.21, "highest_plasma_frequency_eV": 6.71, "resistivity_times_mean_free_path_along_best_axis_1e-16_ohm_m2": 10.8, "resistivity_times_mean_free_path_along_worst_axis_1e-16_ohm_m2": 12.4}, "structure": {"cell": {"a": 6.917, "b": 13.287, "c": 5.922}, "sites": [["Mg", "4a", 0, 0, 0.25], ["Mg", "8g", 0, 0.2337, 0.25], ["Mg", "8j", 0.1535, 0.4168, 0], ["Au", "8j", 0.2358, 0.623, 0]], "relaxed_in": "r²SCAN", "starting_structure": "a calculated one from the Alexandria database"}, "ground_state": {"method": "r²SCAN", "program": "dft", "energy_above_hull_meV_per_atom": 14, "magnetic_order": "none"}, "notes_on_the_results": {"notes": ["The plasma frequency is 6.71 eV along a, 6.46 along c and 6.21 along b, with a root mean square of 6.46. On their own k-mesh, these sums have 0.36 states per eV and atom at the Fermi level.", "The resistivity times λ is 10.8 × 10⁻¹⁶ Ω m² along a, 12.0 along c and 12.4 along b, with a harmonic mean of 11.7."]}, "run_times": {"this_property": ["r²SCAN single point with band energies, 17 runs (14 atoms, 160 k-points): from 9 s (bands at 54 k-points) to 56 s (bands at 1,163 k-points) on 16 vCPUs (AMD EPYC), summing to 10 min.", "BoltzTraP2, band interpolation and Boltzmann transport, 5 runs (14 atoms, 7 bands): from 11 s (331 irreducible k-points) to 46 s (2,325 irreducible k-points) on 4 vCPUs (AMD EPYC), summing to 1.7 min.", "BoltzTraP2, band interpolation and Boltzmann transport (14 atoms, 7 bands, 6,581 irreducible k-points): 2.4 min on 32 vCPUs (Intel Xeon).", "Together these used 4.0 vCPU-hours."]}}